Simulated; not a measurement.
{"formula": "SrIrAl3", "space_group": "Imma", "property": "relaxed structure and formation energy", "method": {"name": "r²SCAN", "program": "dft", "known_error": "On alloys and other crystals with few anions or none in our tests, it missed measured formation enthalpies by 0.05 eV per atom and volumes by 1.5% on average. Its competing phases and elements may have used any of our builds. Put on one zero, their energies agreed within 0.13 meV per atom in nine of ten, but about one magnetic run in fifty ended in another state."}, "notes": ["A learned potential took the relaxation's first steps, and DFT finished it. No distortion of lower symmetry was looked for, except any that an order of spins or orbitals brings, so the crystal may be unstable against one.", "The values with spin–orbit coupling rest on a further run, with no atom moved. All the others leave it out.", "The hull is built from a list of measured and predicted phases of these elements, in the same method. Most of those were relaxed by a learned potential and then loosely by DFT, which in a few left the potential's cell as it was.", "In our tests the cohesive energies of 22 transition metals missed by 0.4 eV per atom on average, and a compound carries its elements' errors in proportion.", "The states at the Fermi level are averaged over about 0.1 eV.", "A label such as Al1 counts that element's sites, in the structure's order.", "The formation energy is relative to fcc Sr (ferromagnetic in r²SCAN, unlike the real metal; the moments lower that metal by about 8 meV per Sr atom), fcc Ir and fcc Al.", "Our list of phases has no other structure of this formula, so none was compared."], "values": {"formation_energy_eV_per_atom": -0.619, "energy_above_hull_meV_per_atom": 70, "cohesive_energy_eV_per_atom": 4.56, "band_gap_eV": 0.0, "states_at_fermi_level_per_eV_per_atom": 0.27, "unenhanced_sommerfeld_coefficient_mJ_per_K2_per_mol_of_atoms": 0.64, "density_g_per_cm3": 5.59, "volume_Å3_per_atom": 21.42, "magnetic_order": "none", "formation_energy_with_spin_orbit_eV_per_atom": -0.613, "band_gap_with_spin_orbit_eV": 0.0, "states_at_fermi_level_with_spin_orbit_per_eV_per_atom": 0.27, "dimensions_of_bonding": 3, "is_polar": false, "nearest_neighbours_Å": {"Ir–Al": 2.43, "Sr–Al": 3.37}, "neighbours": {"Sr": "12 Al at 3.37 to 3.71 Å, 2 Ir at 3.75 Å and 2 Sr at 3.78 Å", "Ir": "6 Al (4 at 2.43 and 2 at 2.48 Å) and 2 Sr at 3.75 Å", "Al1": "2 Ir at 2.48 Å, 4 Al at 2.72 Å and 4 Sr (2 at 3.37, 1 at 3.49 and 1 at 3.71 Å)", "Al2": "2 Ir at 2.43 Å (156° apart), 4 Al (2 at 2.72 and 2 at 3.10 Å) and 4 Sr (2 at 3.47 and 2 at 3.51 Å)"}, "lowest_mixture_of_other_formulas": [{"formula": "Sr2Ir3Al9", "space_group": "Cmcm", "share_of_atoms": 0.933, "formation_energy_eV_per_atom": -0.737, "structure_is_by_analogy": true}, {"formula": "Sr", "share_of_atoms": 0.067}], "energy_above_that_mixture_meV_per_atom": 70}, "structure": {"cell": {"a": 6.191, "b": 9.609, "c": 7.202}, "sites": [["Sr", "4e", 0, 0.25, 0.4003], ["Ir", "4a", 0, 0, 0], ["Al", "4e", 0, 0.25, 0.9161], ["Al", "8g", 0.25, 0.553, 0.25]], "relaxed_in": "r²SCAN", "before_relaxation": {"source": "a guess, made by putting other elements into a known structure and scaling its cell", "space_group": "Imma", "cell": {"a": 6.374, "b": 9.681, "c": 7.15}, "sites": [["Sr", "4e", 0, 0.25, 0.4095], ["Ir", "4a", 0, 0, 0], ["Al", "4e", 0, 0.25, 0.9189], ["Al", "8g", 0.25, 0.5504, 0.25]]}}, "notes_on_the_results": {"notes": ["No lower state came from starting with parallel or opposed spins.", "It has no gap, as the valence and conduction bands overlap, by at least 0.48 eV.", "With spin–orbit coupling it has no gap, as the valence and conduction bands overlap by at least 0.40 eV. Without it there is none, as they overlap by at least 0.48 eV. The two overlaps come from different k-points, so a change in them needn't all be the coupling's."]}, "run_times": {"relaxation_and_ground_state": ["The learned potential PET-MAD, first guess at the structure, which DFT may not use (10 atoms): 16 s on 4 vCPUs (AMD EPYC).", "r²SCAN single point, 5 runs (10 atoms): from 6 s (144 k-points, light settings) to 15 s (144 k-points, spin-polarised, light settings) on 4 vCPUs (AMD EPYC), summing to 49 s.", "r²SCAN single point, 6 runs: from 8 s (10 atoms, 8×8×8 k-mesh) to 10 s (20 atoms, 72 k-points, spin-polarised, light settings) on 16 vCPUs (AMD EPYC), summing to 50 s.", "r²SCAN relaxation (10 atoms, 192 k-points, 5 steps): 6 s on 16 vCPUs (AMD EPYC).", "r²SCAN single point with band energies, 2 runs (10 atoms, 240 k-points): 8 s (bands at 188 k-points) and 19 s (bands at 598 k-points) on 16 vCPUs (AMD EPYC).", "r²SCAN single point with band energies (10 atoms, 240 k-points, bands at 18 k-points): 14 s on 4 vCPUs (AMD EPYC).", "r²SCAN single point with density of states (10 atoms, 108 k-points, 864-point k-mesh for the density of states): 10 s on 16 vCPUs (AMD EPYC).", "r²SCAN+SOC single point with density of states (10 atoms, 108 k-points, 864-point k-mesh for the density of states): 21 s on 16 vCPUs (AMD EPYC).", "r²SCAN+SOC single point with band energies (10 atoms, 108 k-points, bands at 12 k-points): 10 s on 16 vCPUs (AMD EPYC).", "Together these used 38 vCPU-minutes."]}}